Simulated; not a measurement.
{"formula": "Ru6Al5Si", "space_group": "Cmmm", "property": "orbital make-up of the electronic states", "method": {"name": "r²SCAN, with Löwdin's projections of the states", "program": "our DFT code", "known_error": "In our tests on 61 crystals, our DFT code and VASP agreed within 0.05 eV on a centre and 1 point on a share nine times in ten, but another choice of orbitals often changes a share by 10 to 60% of itself, and typically moves a centre by 0.1 eV, or by 0.3 for an early metal's d and 0.7 for a metal's p."}, "notes": ["Our DFT code projects the states on free atoms' orbitals, made orthogonal by Löwdin's method, and our own script averages over energy, so counts and shares are approximate.", "A shell's centre is the mean energy of the middle 80% of its filled states, over all its element's atoms, and its marks are the means around their 10% and 90% points. Its count includes its share of the bonds, so a formally empty shell has one too.", "Energies are from the Fermi level, and states are counted down to −12 eV, or −17 for Al 3p and Si 3p. A shell may have gaps between its marks, so its centre is a mean and needn't be a level. Weight in a distant band can pull a mark far out, and the centre too.", "Densities of states are of both spins, and are converged to about 5%, except beside narrow peaks and in dips. Those at the Fermi level are averaged over about 0.1 eV, so beside a steep edge they take in its tail.", "The rest of the states lies in shells that aren't named, such as most elements' outer s, or in no orbital, as between the atoms. Most metals' empty p shells aren't projected on, so their neighbours' counts and shares take in part of that weight."], "values": {"filled_shells": {"Ru 4d": {"electrons_per_atom": 7.6, "centre_eV": -2.26, "lower_mark_eV": -5.1, "upper_mark_eV": -0.5}, "Al 3p": {"electrons_per_atom": 2.0, "centre_eV": -3.83, "lower_mark_eV": -7.5, "upper_mark_eV": -1.0}, "Si 3p": {"electrons_per_atom": 2.5, "centre_eV": -4.39, "lower_mark_eV": -7.0, "upper_mark_eV": -1.4}}, "states_at_the_fermi_level_per_eV_per_atom": 0.69, "mean_states_per_eV_per_atom_in_ranges_from_the_fermi_level": {"−1.5 to 0 eV": 1.13, "−0.3 to 0 eV": 0.77, "0 to 0.3 eV": 0.54, "0 to 1.5 eV": 0.24}, "shares_at_the_fermi_level_percent": {"Ru 4d": 85, "Al 3p": 9, "Si 3p": 2, "the rest": 5}, "states_at_the_fermi_level_per_eV_per_atom_of_its_element": {"Ru 4d": 1.17, "Al 3p": 0.14, "Si 3p": 0.13}}, "structure": {"cell": {"a": 4.194, "b": 12.587, "c": 5.936}, "sites": [["Ru", "4k", 0, 0, 0.2592], ["Ru", "8n", 0, 0.3369, 0.2526], ["Al", "2b", 0.5, 0, 0], ["Al", "4i", 0, 0.1666, 0], ["Al", "4j", 0, 0.1706, 0.5], ["Si", "2c", 0.5, 0, 0.5]], "relaxed_in": "r²SCAN", "starting_structure": "a calculated one from the Alexandria database"}, "ground_state": {"method": "r²SCAN", "program": "our DFT code", "energy_above_hull_meV_per_atom": 0, "magnetic_order": "none"}, "notes_on_the_results": {"notes": ["Within 1.5 eV of the Fermi level the density of states, per eV and atom and averaged over about 0.1 eV, is highest (1.51) at −1.00 eV. It stays above half of that from −2.28 to −0.12 eV, which reaches beyond those 1.5 eV. Within 1.5 eV of the Fermi level it is lowest (0.093) at the upper end of that range."]}, "run_times": {"this_property": ["Our DFT code, r²SCAN single point with density of states (12 atoms, 486 k-points, 3,179-point k-mesh for the density of states): 24 s on 16 vCPUs (AMD EPYC)."]}}